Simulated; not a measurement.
{"formula": "ZrB12", "space_group": "Fm-3m", "property": "relaxed structure and ground state", "method": {"name": "vdW-DF2", "program": "VASP 6.6.1", "in_general": "The crystal is relaxed with density functional theory in VASP, a plane-wave PAW code, using vdW-DF2, a nonlocal van der Waals functional, with spin. DFT starts from a learned potential's guess (PET-MAD or PET-OMat) where that lies near the starting structure, and from the starting structure too where the guess goes far. A few collinear magnetic orders are tried wherever a moment survives, and the relaxation keeps the starting symmetry unless such an order lowers it. All this is at 0 K, for perfectly ordered crystals, without zero-point energy, spin–orbit coupling or a Hubbard U. VASP gives the energies, forces and stresses, and our own optimiser moves the atoms and the cell, with the stress corrected for the finite cutoff."}, "values": {"volume_Å3_per_atom": 7.98, "density_g_per_cm3": 3.54, "formation_energy_eV_per_atom": -0.188, "band_gap_eV": 0.0, "magnetic_order": "none"}, "structure": {"cell": {"a": 7.458}, "sites": [["Zr", "4a", 0, 0, 0], ["B", "48i", 0.5, 0.1699, 0.1699]], "relaxed_in": "vdW-DF2", "starting_structure": "a measured one from the Crystallography Open Database", "before_relaxation": {"space_group": "Fm-3m", "cell": {"a": 7.408}, "sites": [["Zr", "4a", 0, 0, 0], ["B", "48i", 0.5, 0.1698, 0.1698]]}}, "measured": ["Measured at 293 K: a = 7.408 Å (Zeitschrift für Kristallographie - New Crystal Structures 217, 301, 2002; COD 8100741). The relaxed volume is 2.0% larger. In the measured cell, the relaxed fractional coordinates put every atom within 0.01 Å of its measured place."], "notes_on_the_results": {"notes": ["Relaxed ZrB₁₂: space group Fm-3m, 13 atoms in the primitive cell, 7.98 Å³ per atom, 3.54 g/cm³", "Neighbours: Zr has 24 B at 2.77 Å. B has 5 B (1 at 1.69 and 4 at 1.79 Å) and 2 Zr at 2.77 Å.", "Formation energy: −0.188 eV per atom, from hcp Zr (space group P6_3/mmc) and α-rhombohedral B (space group R-3m).", "Magnetism: no moments survive from a start with parallel spins.", "Band gap (vdW-DF2): none, so it is a metal. The density of states at the Fermi level, averaged over about 0.1 eV, is 0.10 per eV per atom."]}, "run_times": {"this_calculation": ["VASP, vdW-DF2 single point, 2 runs (13 atoms): 35 s (4×4×4 k-mesh, spin-polarised, light settings) and 61 s (432 k-points) on 16 vCPUs (Intel Xeon).", "The learned potential PET-OMat, finite-difference Hessian to precondition DFT's relaxation (13 atoms): 10 s on 4 vCPUs (AMD EPYC).", "VASP, vdW-DF2 relaxation (13 atoms, 6×6×6 k-mesh, 4 steps): 2.2 min on 16 vCPUs (Intel Xeon).", "VASP, vdW-DF2 single point with band energies (13 atoms, 432 k-points, bands at 45 k-points): 42 s on 16 vCPUs (AMD EPYC).", "Together these used 72 vCPU-minutes."]}}